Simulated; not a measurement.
{"formula": "Ti2FePtSb2", "space_group": "I-42d", "property": "self-trapping of a carrier as a small polaron", "of": {"carrier": "hole"}, "method": {"name": "r²SCAN supercell at one k-point, searched from several distortions in PBEsol, with the carrier's self-interaction avoided by taking its energy from an orbital of the distorted, neutral cell and its forces from a run with a twentieth of it", "program": "VASP 6.6.1, with our DFT code for the permittivities", "known_error": "In 34 cases in oxides and halides, of which only three were free holes, it agreed with measurement on whether a carrier traps itself."}, "notes": ["The values leave out spin–orbit coupling."], "caution": "The crystal's structure or ground state is in some doubt; see the notes after the results.", "values": {"trapping_energy_eV": 0.0}, "structure": {"cell": {"a": 6.056, "c": 11.966}, "sites": [["Ti", "8d", 0.2374, 0.25, 0.125], ["Fe", "4a", 0, 0, 0], ["Pt", "4b", 0, 0, 0.5], ["Sb", "8d", 0.769, 0.25, 0.125]], "relaxed_in": "r²SCAN", "starting_structure": "a calculated one from the Open Quantum Materials Database"}, "ground_state": {"method": "r²SCAN", "program": "our DFT code", "energy_above_hull_meV_per_atom": 0, "magnetic_order": "none"}, "notes_on_the_results": {"notes": ["The supercell has 60 atoms, and its images lie 11.3 Å apart. In that cell, at one mean-value k-point, away from Γ, VASP relaxed three starting distortions with PBEsol, in which none bound the hole, and then the likeliest of them with r²SCAN. In r²SCAN, at that k-point, the undistorted cell's highest filled orbital is 49% on Fe, 36% on Ti, 8% on Pt and 7% on Sb, counting only what lies within spheres about the atoms.", "No self-trapped hole was found. From the likeliest starting structure it spread too far to count as localised in both functionals, even when the forces that it exerts on the atoms were artificially increased. So the trapping energy is given as 0. A large polaron, wider than the cell, isn't ruled out.", "A starting distortion around a single atom was calculated for Fe, Ti and Sb, and for no other element. The ions of Fe are kept low-spin, and the method hasn't been tested on them.", "The remaining notes are on the crystal's structure and ground state.", "Without spin–orbit coupling, a narrow gap in r²SCAN of a compound of Sb, Te, Hg or Tl can be too wide as well as too narrow."]}, "run_times": {"this_property": ["Our DFT code, r²SCAN single point (12 atoms, 75 k-points): 9 s on 4 vCPUs (AMD EPYC).", "Our DFT code, r²SCAN DFPT Γ-point phonons, permittivity and Born charges with their ground state (12 atoms, 5×5×5 k-mesh, further k-points of its own for the field's response): 55 s on 16 vCPUs (AMD EPYC)."]}}